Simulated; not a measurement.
{"formula": "CaAgZnCl5", "space_group": "C2/c", "property": "orbital make-up of the electronic states", "method": {"name": "r²SCAN+rVV10, with Löwdin's projections of the states", "program": "our DFT code", "known_error": "In our tests on 61 crystals, our DFT code and VASP agreed within 0.05 eV on a centre and 1 point on a share nine times in ten, but another choice of orbitals often changes a share by 10 to 60% of itself, and typically moves a centre by 0.1 eV, or by 0.3 for an early metal's d and 0.7 for a metal's p."}, "notes": ["Our DFT code projects the states on free atoms' orbitals, made orthogonal by Löwdin's method, and our own script averages over energy, so counts and shares are approximate.", "A shell's centre is the mean energy of the middle 80% of its filled states, over all its element's atoms, and its marks are the means around their 10% and 90% points. Its count includes its share of the bonds, so a formally empty shell has one too.", "In our tests against measurement (in arXiv:1505.05245 and arXiv:2007.11150), r²SCAN put the d states of Zn and Cd 1.6 to 3.2 eV too high.", "Energies are from the valence-band top, and states are counted down to −12 eV, or −17 for Zn 3d and Cl 3p. A shell may have gaps between its marks, so its centre is a mean and needn't be a level. Weight in a distant band can pull a mark far out, and the centre too.", "The shares of the highest filled and the lowest empty state are means over any states that are degenerate with them. Those within 0.3 eV can differ, since a flatter band nearby can outweigh that state.", "The empty d shell of Ca is projected on for the shares, and not for the counts.", "The d shell of Ca is wide enough to take in part of the neighbours' states, so its weight in the filled states can be too high.", "The remaining notes are on the crystal's structure and ground state.", "r²SCAN+rVV10 puts Cu's and Ag's filled d levels too high, so such a compound's gap is typically 1 to 2 eV too narrow, and can close."], "caution": "Some of these results are doubtful; see the notes after them.", "values": {"filled_shells": {"Ag 4d": {"electrons_per_atom": 9.9, "centre_eV": -1.23, "lower_mark_eV": -2.7, "upper_mark_eV": -0.2}, "Zn 3d": {"electrons_per_atom": 10.0, "centre_eV": -5.53, "lower_mark_eV": -5.7, "upper_mark_eV": -4.1}, "Cl 3p": {"electrons_per_atom": 5.7, "centre_eV": -2.1, "lower_mark_eV": -3.9, "upper_mark_eV": -0.7}}, "shares_within_0.3_eV_of_the_valence_band_top_percent": {"Ag 4d": 52, "Cl 3p": 45, "Ca 3d": 1, "Zn 3d": 1, "the rest": 2}, "shares_within_0.3_eV_of_the_conduction_band_bottom_percent": {"Cl 3p": 7, "Ca 3d": 3, "Ag 4d": 1, "the rest": 89}, "shares_of_the_highest_filled_state_percent": {"Cl 3p": 49, "Ag 4d": 47, "Zn 3d": 1, "the rest": 2}, "shares_of_the_lowest_empty_state_percent": {"Cl 3p": 5, "Ca 3d": 2, "Ag 4d": 1, "the rest": 92}}, "structure": {"cell": {"a": 8.799, "b": 10.885, "c": 9.49, "beta": 115.19}, "sites": [["Ag", "4e", 0, 0.3502, 0.25], ["Ca", "4a", 0, 0, 0], ["Zn", "4e", 0, 0.6724, 0.25], ["Cl", "4e", 0, 0.1147, 0.25], ["Cl", "8f", 0.1429, 0.2095, 0.6542], ["Cl", "8f", 0.1658, 0.4589, 0.9403]], "relaxed_in": "r²SCAN+rVV10", "starting_structure": "a calculated one from the Alexandria database"}, "ground_state": {"method": "r²SCAN+rVV10", "program": "our DFT code", "energy_above_hull_meV_per_atom": 53, "magnetic_order": "none"}, "notes_on_the_results": {"notes": ["The rest of the states lies in shells that aren't named, such as most elements' outer s, or in no orbital, as between the atoms. At the conduction-band bottom it is so large that the named shells are a poor description. Most metals' empty p shells aren't projected on, so their neighbours' counts and shares take in part of that weight."]}, "run_times": {"this_property": ["Our DFT code, r²SCAN+rVV10 single point with density of states, 2 runs (16 atoms, 48 k-points, 567-point k-mesh for the density of states): 62 to 65 s each on 16 vCPUs (Intel Xeon).", "Of these, the runs added for the analysis of the shells (methods run: r²SCAN+rVV10) used 17 vCPU-minutes.", "Of these, the runs added for the analysis of the band edges (methods run: r²SCAN+rVV10) used 17 vCPU-minutes.", "A calculation may also rest on runs that weren't added for it."]}}